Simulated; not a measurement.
{"formula": "NbTeI3", "space_group": "P2/c", "property": "band gap under pressure", "method": {"name": "r²SCAN+rVV10, from cells of slightly less and more volume with the shape and atoms relaxed, at 0 K", "program": "dft", "known_error": "In our tests of r²SCAN on nine mostly stiff crystals without moments, the gap's dE/d ln V was on average 1.0 eV from the measured one and its dE/dP 7 meV per GPa, though a soft crystal's error per GPa can be many times that."}, "notes": ["Its molecules, chains or layers are only weakly bound to one another, so the modulus, and any slope per GPa, is rough.", "The slopes leave out spin–orbit coupling, which can change them."], "caution": "Some of these results are doubtful; see the notes after them.", "values": {"gap_slope_with_pressure_meV_per_GPa": -63.1, "gap_slope_with_log_volume_eV": 1.0, "least_direct_gap_slope_with_log_volume_eV": 0.94, "hydrostatic_bulk_modulus_GPa": 15.8}, "structure": {"cell": {"a": 7.162, "b": 7.465, "c": 13.511, "beta": 98.52}, "sites": [["Nb", "4g", 0.0654, 0.1443, 0.1531], ["Te", "4g", 0.1762, 0.4156, 0.3023], ["I", "4g", 0.1509, 0.1883, 0.5449], ["I", "4g", 0.2596, 0.0621, 0.8074], ["I", "4g", 0.3642, 0.2955, 0.0705]], "relaxed_in": "r²SCAN+rVV10", "starting_structure": "a calculated one from the Materials Project"}, "ground_state": {"method": "r²SCAN+rVV10", "program": "dft", "energy_above_hull_meV_per_atom": 0, "band_gap_eV": 0.66, "band_gap_with_spin_orbit_eV": 0.65, "magnetic_order": "none"}, "notes_on_the_results": {"notes": ["With 2% less and more volume (steps of 0.02 in ln V), and the shape and atoms relaxed, the pressure changes by +0.34 and −0.29 GPa, which is a bulk modulus of 15.8 GPa. Each 1% of volume changes a by 0.40%, b by 0.39% and c by 0.19%, and the angles too.", "The r²SCAN+rVV10 gap changes by −20 meV when squeezed and by +20 meV when stretched, so dE/d ln V is 1.00 eV and dE/dP is −63.1 meV per GPa.", "The least direct gap changes by −19 meV when squeezed and by +19 meV when stretched, so its dE/d ln V is 0.94 eV and its dE/dP is −59.3 meV per GPa.", "A slope of under 1 eV in the volume is within the method's error, so even its sign is unsure.", "The remaining notes are on the crystal's structure and ground state.", "At its size, the gap in r²SCAN+rVV10 is typically 20 to 40% too narrow, by our tests, and can be under half the real one."]}, "run_times": {"this_property": ["r²SCAN+rVV10 relaxation in a fixed cell, 9 runs (20 atoms, 60 k-points): from 16 s (1 step) to 93 s (5 steps) on 16 vCPUs, summing to 6.0 min.", "r²SCAN+rVV10 single point with band energies, 3 runs (20 atoms, 36 k-points, bands at 38 k-points): 17 to 23 s each on 16 vCPUs (AMD EPYC), summing to 58 s.", "Together these used 1.8 vCPU-hours."]}}